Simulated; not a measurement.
{"formula": "Pd4Au3Ga2", "space_group": "C2/m", "property": "orbital make-up of the electronic states", "method": {"name": "r²SCAN, with Löwdin's projections of the states", "program": "our DFT code", "known_error": "In our tests on 61 crystals, our DFT code and VASP agreed within 0.05 eV on a centre and 1 point on a share nine times in ten, but another choice of orbitals often changes a share by 10 to 60% of itself, and typically moves a centre by 0.1 eV, or by 0.3 for an early metal's d and 0.7 for a metal's p."}, "notes": ["Our DFT code projects the states on free atoms' orbitals, made orthogonal by Löwdin's method, and our own script averages over energy, so counts and shares are approximate.", "A shell's centre is the mean energy of the middle 80% of its filled states, over all its element's atoms, and its marks are the means around their 10% and 90% points. Its count includes its share of the bonds, so a formally empty shell has one too.", "Energies are from the Fermi level, and states are counted down to −12 eV, or −17 for Ga 4s and Ga 4p. A shell may have gaps between its marks, so its centre is a mean and needn't be a level. Weight in a distant band can pull a mark far out, and the centre too.", "Densities of states are of both spins, and are converged to about 5%, except beside narrow peaks and in dips. Those at the Fermi level are averaged over about 0.1 eV, so beside a steep edge they take in its tail.", "The rest of the states lies in shells that aren't named, such as most elements' outer s, or in no orbital, as between the atoms. Most metals' empty p shells aren't projected on, so their neighbours' counts and shares take in part of that weight.", "These states are calculated without spin–orbit coupling, which would split Au 5d."], "structure": {"cell": {"a": 8.57, "b": 3.881, "c": 8.678, "beta": 99.15}, "sites": [["Pd", "4i", 0.0181, 0, 0.3151], ["Pd", "4i", 0.3175, 0, 0.1198], ["Au", "2a", 0, 0, 0], ["Au", "4i", 0.3427, 0, 0.4469], ["Ga", "4i", 0.33, 0, 0.7834]], "relaxed_in": "r²SCAN", "starting_structure": "a calculated one from the Alexandria database"}, "values": {"filled_shells": {"Pd 4d": {"electrons_per_atom": 9.4, "centre_eV": -2.85, "lower_mark_eV": -5.3, "upper_mark_eV": -1.3}, "Au 5d": {"electrons_per_atom": 9.7, "centre_eV": -4.46, "lower_mark_eV": -6.0, "upper_mark_eV": -2.0}, "Ga 4s": {"electrons_per_atom": 1.2, "centre_eV": -6.89, "lower_mark_eV": -8.8, "upper_mark_eV": -1.6}, "Ga 4p": {"electrons_per_atom": 2.1, "centre_eV": -4.02, "lower_mark_eV": -6.7, "upper_mark_eV": -0.7}}, "states_at_the_fermi_level_per_eV_per_atom": 0.28, "mean_states_per_eV_per_atom_in_ranges_from_the_fermi_level": {"−1.5 to 0 eV": 0.61, "−0.3 to 0 eV": 0.32, "0 to 0.3 eV": 0.28, "0 to 1.5 eV": 0.29}, "shares_at_the_fermi_level_percent": {"Pd 4d": 33, "Ga 4p": 25, "Au 5d": 11, "Ga 4s": 7, "the rest": 24}, "states_at_the_fermi_level_per_eV_per_atom_of_its_element": {"Pd 4d": 0.21, "Au 5d": 0.092, "Ga 4s": 0.094, "Ga 4p": 0.31}}, "ground_state": {"method": "r²SCAN", "program": "our DFT code", "energy_above_hull_meV_per_atom": 79, "magnetic_order": "none"}, "notes_on_the_results": {"notes": ["Within 1.5 eV of the Fermi level the density of states, per eV and atom and averaged over about 0.1 eV, is highest (1.55) at the lower end of that range. Within 1.5 eV of the Fermi level it is lowest (0.25) at +0.85 eV."]}, "run_times": {"this_property": ["Our DFT code, r²SCAN single point with density of states (9 atoms, 400 k-points, 2,888-point k-mesh for the density of states): 41 s on 16 vCPUs (AMD EPYC)."]}}